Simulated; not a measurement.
{"formula": "K3PaO4", "space_group": "Cmmm", "property": "band gap", "method": {"name": "HSE06, without phonons or spin–orbit coupling, but for the values that name the coupling", "program": "dft", "known_error": "In our three tests on gaps that end in an empty f level, HSE06 without spin–orbit coupling lay 0 to 1.1 eV above the measured optical gap."}, "notes": ["The change that spin–orbit coupling makes to the gap is from HSE06 made self-consistent with it.", "The remaining notes are on the crystal's structure and ground state.", "Few compounds of Pa have been made, so a missing competing phase is likelier than usual."], "caution": "The crystal's structure or ground state is in some doubt; see the notes after the results.", "structure": {"cell": {"a": 7.395, "b": 10.836, "c": 3.627}, "sites": [["K", "2a", 0, 0, 0], ["K", "4f", 0.25, 0.25, 0.5], ["Pa", "2b", 0.5, 0, 0], ["O", "4h", 0.302, 0, 0.5], ["O", "4i", 0, 0.3124, 0]], "relaxed_in": "r²SCAN", "starting_structure": "a calculated one from the Alexandria database"}, "values": {"band_gap_eV": 4.79, "gap_type": "direct", "valence_top_at": "Γ", "conduction_bottom_at": "Γ", "least_direct_gap_eV": 4.79, "band_gap_with_spin_orbit_eV": 4.65, "least_direct_gap_with_spin_orbit_eV": 4.65}, "ground_state": {"method": "r²SCAN", "program": "dft", "energy_above_hull_meV_per_atom": 27, "band_gap_eV": 3.44, "band_gap_with_spin_orbit_eV": 3.29, "magnetic_order": "none"}, "notes_on_the_results": {"notes": ["The remaining notes are on the crystal's structure and ground state.", "The crystal lies 27 meV per atom above another structure of this formula, one built by analogy with a form of K₃SbO₄, in space group P2/c."]}, "run_times": {"this_property": ["HSE06 single point with band energies, 2 runs (8 atoms, 45 k-points): 14 s (bands at 1 k-point) and 32 s (bands at 7 k-points) on 16 vCPUs (AMD EPYC).", "HSE06+SOC single point with band energies (8 atoms, 45 k-points, bands at 1 k-point): 1.8 min on 16 vCPUs (AMD EPYC).", "Together these used 41 vCPU-minutes."]}}